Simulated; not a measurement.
{"formula": "NbCuGeSi", "space_group": "P4/nmm", "property": "relaxed structure and formation energy", "method": {"name": "r²SCAN", "program": "dft", "known_error": "On alloys and other crystals with few anions or none in our tests, it missed measured formation enthalpies by 0.05 eV per atom and volumes by 1.5% on average. Its competing phases and elements may have used any of our builds. Put on one zero, their energies agreed within 0.13 meV per atom in nine of ten, but about one magnetic run in fifty ended in another state."}, "notes": ["A learned potential took the relaxation's first steps, and DFT finished it. No distortion of lower symmetry was looked for, except any that an order of spins or orbitals brings, so the crystal may be unstable against one.", "The hull is built from a list of measured and predicted phases of these elements, in the same method. Most of those were relaxed by a learned potential and then loosely by DFT, which in a few left the potential's cell as it was.", "In our tests the cohesive energies of 22 transition metals missed by 0.4 eV per atom on average, and a compound carries its elements' errors in proportion.", "The states at the Fermi level are averaged over about 0.1 eV.", "The formation energy is relative to bcc Nb, fcc Cu, diamond Ge and diamond Si.", "Our list of phases has no other structure of this formula, so none was compared."], "structure": {"origin_choice": 2, "cell": {"a": 3.617, "c": 8.903}, "sites": [["Nb", "2c", 0.25, 0.25, 0.2787], ["Cu", "2a", 0.75, 0.25, 0], ["Ge", "2c", 0.25, 0.25, 0.8123], ["Si", "2b", 0.75, 0.25, 0.5]], "relaxed_in": "r²SCAN", "before_relaxation": {"source": "a calculated one from the Open Quantum Materials Database", "space_group": "P4/nmm", "origin_choice": 2, "cell": {"a": 3.642, "c": 8.963}, "sites": [["Nb", "2c", 0.25, 0.25, 0.2797], ["Cu", "2a", 0.75, 0.25, 0], ["Ge", "2c", 0.25, 0.25, 0.8097], ["Si", "2b", 0.75, 0.25, 0.5]]}}, "values": {"formation_energy_eV_per_atom": -0.37, "energy_above_hull_meV_per_atom": 24, "cohesive_energy_eV_per_atom": 5.09, "band_gap_eV": 0.0, "states_at_fermi_level_per_eV_per_atom": 0.2, "unenhanced_sommerfeld_coefficient_mJ_per_K2_per_mol_of_atoms": 0.47, "density_g_per_cm3": 7.33, "volume_Å3_per_atom": 14.56, "magnetic_order": "none", "dimensions_of_bonding": 3, "is_polar": false, "nearest_neighbours_Å": {"Cu–Ge": 2.46, "Si–Si": 2.56, "Nb–Si": 2.67}, "neighbours": {"Nb": "4 Si at 2.67 Å, 4 Ge at 2.68 Å and 4 Cu at 3.07 Å [distorted cuboctahedron]", "Cu": "4 Ge at 2.46 Å, 4 Cu at 2.56 Å and 4 Nb at 3.07 Å [cuboctahedron]", "Ge": "4 Cu at 2.46 Å and 4 Nb at 2.68 Å", "Si": "4 Si at 2.56 Å and 4 Nb at 2.67 Å"}, "shortest_distances_of_other_pairs_Å": {"Ge–Si": 3.32, "Nb–Nb": 3.62, "Ge–Ge": 3.62}, "lowest_mixture_of_other_formulas": [{"formula": "NbCuSi", "space_group": "P4/nmm", "share_of_atoms": 0.75, "formation_energy_eV_per_atom": -0.526, "structure_is_from": "OQMD"}, {"formula": "Ge", "share_of_atoms": 0.25}], "energy_above_that_mixture_meV_per_atom": 24}, "notes_on_the_results": {"notes": ["No lower state came from starting with parallel spins.", "Its electrons could fill whole bands, but these overlap the next by at least 0.98 eV."]}, "run_times": {"relaxation_and_ground_state": ["The learned potential PET-MAD, first guess at the structure, which DFT may not use (8 atoms): 17 s on 4 vCPUs (AMD EPYC).", "r²SCAN single point, 5 runs (8 atoms): from 7 s (294 k-points, light settings) to 12 s (768 k-points) on 4 vCPUs (AMD EPYC), summing to 49 s.", "r²SCAN relaxation (8 atoms, 384 k-points, 6 steps): 16 s on 4 vCPUs (AMD EPYC).", "r²SCAN relaxation (8 atoms, 768 k-points, 5 steps): 9 s on 16 vCPUs (AMD EPYC).", "r²SCAN single point with band energies (8 atoms, 384 k-points, bands at 178 k-points): 15 s on 4 vCPUs (AMD EPYC).", "Together these used 8.9 vCPU-minutes."]}}